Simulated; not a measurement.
{"fragment": "Al(CH3CH(CH3)O)(CH3)", "formula": "AlC4H10O", "face": "γ-TiAl(110)", "about": "Part of a network of reactions for the thermal atomic layer deposition of TiAl on itself. The slab was cut from the crystal at rev-vdW-DF2's lattice (a = 2.808, c = 4.064 Å), and is 8.4 Å thick, with its lowest 57% of atoms held and Al outermost. Its indices are those of the usual four-atom cell, whose a is √2 times that one. In rev-vdW-DF2 it had the lowest surface energy, by only 1 to 3%, of 8 endings of 5 low-index faces that aren't polar, each in its smallest cell, at chemical potentials midway between those of the film's equilibria with its two neighbouring solids. In rev-vdW-DF2's tests of this slab with Cl, CO and an adatom, a finer k-mesh than the energies' moved an energy of adsorption by up to 0.02 eV (1.3%), a wider cell (where the site was the same) by 0.02 eV (1.4%), and more held layers by 0.09 eV (6.0%), where the percentages are of those energies' mean size. The film is taken to be this form of the crystal, though it may grow in another, or be amorphous. The clean slab has no moment in rev-vdW-DF2, but r²SCAN+rVV10 has a magnetic state that is 5 meV an atom lower, which isn't used.", "method": "Plane-wave PAW DFT. rev-vdW-DF2 made the structures and vibrations, from starts that learned potentials proposed, and r²SCAN+rVV10, optB88-vdW and RPBE are single points on those structures. optB88-vdW is close kin to rev-vdW-DF2, so their agreement shows little, and RPBE has no dispersion, so it binds large fragments too weakly. A star marks what is adsorbed. Each fragment is alone in its cell on a clean face, where a film that grows is crowded and rough. Energies are electronic, with no zero-point energy unless they say so. The slab is Al48Ti36, with its lowest 48 atoms held, in a cell of 1.37 nm² by 27.5 Å, with a dipole correction. Its k-mesh is 2×2 shifted for structures and 3×3 for energies, which are extrapolated from a Gaussian smearing of 0.2 eV. Each energy had a search for lower electronic states. rev-vdW-DF2's also tested for a magnet, and the other methods have spin only where it found one. Free molecules and solids were relaxed in rev-vdW-DF2 too, in cells and meshes of their own, and each method has one cutoff for them and the slab. Atoms count as bonded within 1.22 times the sum of their covalent radii plus 0.1 Å, and hollows of different stacking aren't told apart. Wavenumbers are with the slab held still, so by the reduced mass the stretch of a bond to one of its atoms is too low, by up to about half where that atom is much the lighter.", "search": "The learned potential PET-MAD relaxed 112 starts, which were made by docking it at random sites. It then tried 96 changes to the lowest. Another learned potential relaxed 144 more starts. DFT relaxed 4 of the proposed structures.", "known_errors": ["Against 9 binding energies of H, O and small molecules on Ru, Rh and Ir, derived from measurements, the mean absolute error was 0.33 eV (29% of the mean size) in rev-vdW-DF2, 0.49 (43%) in r²SCAN+rVV10, 0.33 (29%) in optB88-vdW and 0.29 (25%) in RPBE. In rev-vdW-DF2, all of them were too strong. RPBE's error is mostly that of NH₃ and two alkanes, which it binds too weakly or not at all. In rev-vdW-DF2, 7 differences between them of over 0.2 eV (0.61 on average) were 25% off, and 100% had the right sign. So rev-vdW-DF2 missed our pass mark (0.2 eV and 25%, with differences under 50% off and 85% right in sign). Trends between faces are barely tested. No measured case had a halogen, a precursor or a large ligand, or was on Mo or a compound.", "In all 26 whole reactions that were checked against tabulated enthalpies (of metal halides, carbonyls and RuO₄), all four methods put the way from the gaseous precursor to the film too far uphill, by a mean 1.6 to 1.9 eV a molecule (47% to 57% of the mean size). Their spread doesn't show this error, and how it's shared among the steps is unknown.", "A random 75 early fragments were searched again, about three times as hard and from another seed. In rev-vdW-DF2 that found a state over 0.1 eV lower (3% of a mean formation energy) in 6 of them, by at most 0.8 eV. The larger ones among them had had about 50 to 65 starts on PET-MAD, where later ones have 112."], "formation_energy_eV": {"reaction": "Al(solid) + 4 CH4(g) + H2O(g) → Al(CH3CH(CH3)O)(CH3)* + 4 H2(g)", "rev-vdW-DF2": 0.15, "r²SCAN+rVV10": 0.29, "optB88-vdW": -0.09, "RPBE": 1.59, "range": "1.68 eV, 317% of their mean size (0.38 eV without RPBE)", "signs": "differ"}, "in_rev-vdW-DF2": {"bonded": "Al to 4 Al and 1 Ti; O to 1 Al", "bonds_to_the_slab_Å": {"Al1–Ti(s)": [2.71], "Al1–Al(s)": [2.77, 2.89, 2.92, 3.06], "O16–Al(s)": [1.87]}, "own_bonds_Å": {"Al1–C2": 1.98, "C6–C10": 1.52, "C10–C12": 1.52, "Al1–O16": 1.88, "C10–O16": 1.46}, "bader_charge_e": -0.48, "bader_charges_e": {"Al1": 1.21, "C2": -0.71, "C6": 0.03, "C10": 0.46, "C12": 0.02, "O16": -1.47}, "work_function_eV": {"clean": 4.29, "with_it": 3.9}, "d_band_centre_of_the_bonded_atoms_when_clean_eV": 1.13, "largest_move_of_a_slab_atom_Å": 0.18, "structure_Å": "Al1 0.00 0.00 1.43; C2 -0.77 -0.71 3.11; H3 0.02 -0.98 3.83; H4 -1.43 0.02 3.60; H5 -1.36 -1.62 2.93; C6 2.84 0.76 3.82; H7 2.21 -0.05 4.22; H8 3.35 1.25 4.67; H9 3.61 0.31 3.17; C10 2.01 1.77 3.05; H11 2.68 2.55 2.65; C12 0.91 2.42 3.87; H13 0.24 1.67 4.29; H14 1.36 3.00 4.69; H15 0.33 3.11 3.24; O16 1.44 1.12 1.87; Ti(s) -0.09 -0.11 -1.27; Al(s) 1.96 -1.53 -0.04; Al(s) -2.23 -1.50 -0.04; Al(s) 2.04 1.33 0.11; Al(s) -2.21 1.28 0.00"}, "run_times": ["a search for a fragment's poses with the learned potential PET-MAD (100 atoms): 834 s on 16 vCPUs (AMD EPYC).", "relaxations with a learned potential, and not DFT (100 atoms): 20 s on one shared H100.", "rev-vdW-DF2 relaxation of a slab, 5 runs (84 to 100 atoms): 24 to 781 s each on 16 vCPUs (AMD EPYC, Intel Xeon).", "rev-vdW-DF2 single point on a slab, with a search for lower electronic states, 3 runs (84 to 100 atoms): 22 to 702 s each on 16 vCPUs (AMD EPYC, Intel Xeon).", "r²SCAN+rVV10 single point on a slab, with a search for lower electronic states, 2 runs (84 to 100 atoms): 122 to 366 s each on 16 vCPUs (AMD EPYC, Intel Xeon).", "optB88-vdW single point on a slab, with a search for lower electronic states, 2 runs (84 to 100 atoms): 37 to 58 s each on 16 vCPUs (AMD EPYC).", "RPBE single point on a slab, with a search for lower electronic states, 2 runs (84 to 100 atoms): 27 to 61 s each on 16 vCPUs (AMD EPYC, Intel Xeon).", "rev-vdW-DF2 force constants of an adsorbate by finite differences in the DFT code, 3 runs (100 atoms): 563 to 2,101 s each on 16 vCPUs (AMD EPYC, Intel Xeon)."]}